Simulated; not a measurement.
{"formula": "RhPd4Pt4", "space_group": "I4/mmm", "property": "relaxed structure and formation energy", "method": {"name": "r²SCAN", "program": "dft", "known_error": "On alloys and other crystals with few anions or none in our tests, it missed measured formation enthalpies by 0.05 eV per atom and volumes by 1.5% on average. Its competing phases and elements may have used any of our builds. Put on one zero, their energies agreed within 0.13 meV per atom in nine of ten, but about one magnetic run in fifty ended in another state."}, "notes": ["A learned potential took the relaxation's first steps, and DFT finished it. No distortion of lower symmetry was looked for, except any that an order of spins or orbitals brings, so the crystal may be unstable against one.", "The values with spin–orbit coupling rest on a further run, with no atom moved and the spins started along c. All the others leave it out.", "The hull is built from a list of measured and predicted phases of these elements, in the same method. Most of those were relaxed by a learned potential and then loosely by DFT, which in a few left the potential's cell as it was.", "In our tests the cohesive energies of 22 transition metals missed by 0.4 eV per atom on average, and a compound carries its elements' errors in proportion.", "The states at the Fermi level are averaged over about 0.1 eV.", "The formation energy is relative to fcc Rh, fcc Pd (ferromagnetic in r²SCAN, unlike the real metal; the moments lower that metal by about 10 meV per Pd atom) and fcc Pt.", "Our list of phases has no other structure of this formula, so none was compared.", "The magnetic orders were compared without spin–orbit coupling, which is strong on Rh, and can change which is lowest.", "r²SCAN can give a metal moments that are too large, or that the real one lacks, and can choose the wrong order."], "structure": {"cell": {"a": 8.317, "c": 3.908}, "sites": [["Rh", "2a", 0, 0, 0], ["Pd", "8i", 0.3313, 0, 0], ["Pt", "8h", 0.3348, 0.3348, 0]], "relaxed_in": "r²SCAN", "before_relaxation": {"source": "a calculated one from the Alexandria database", "space_group": "I4/mmm", "cell": {"a": 8.354, "c": 3.959}, "sites": [["Rh", "2a", 0, 0, 0], ["Pd", "8i", 0.332, 0, 0], ["Pt", "8h", 0.3344, 0.3344, 0]]}}, "values": {"formation_energy_eV_per_atom": -0.013, "energy_above_hull_meV_per_atom": 23, "cohesive_energy_eV_per_atom": 4.96, "band_gap_eV": 0.0, "states_at_fermi_level_per_eV_per_atom": 1.19, "unenhanced_sommerfeld_coefficient_mJ_per_K2_per_mol_of_atoms": 2.81, "density_g_per_cm3": 16.08, "volume_Å3_per_atom": 15.02, "magnetic_order": "ferromagnetic", "kind_of_order_is_decided_in_this_method": true, "net_moment_μB_per_formula_unit": 4.67, "formation_energy_with_spin_orbit_eV_per_atom": -0.016, "band_gap_with_spin_orbit_eV": 0.0, "states_at_fermi_level_with_spin_orbit_per_eV_per_atom": 1.32, "dimensions_of_bonding": 3, "is_polar": false, "nearest_neighbours_Å": {"Pt–Pt": 2.75, "Rh–Pd": 2.76}, "neighbours": {"Rh": "4 Pd at 2.76 Å and 8 Pt at 2.76 Å [cuboctahedron]", "Pd": "1 Rh at 2.76 Å, 6 Pt (4 at 2.76 and 2 at 2.78 Å) and 5 Pd (4 at 2.78 and 1 at 2.81 Å) [cuboctahedron]", "Pt": "4 Pt (2 at 2.75 and 2 at 2.79 Å), 2 Rh at 2.76 Å and 6 Pd (4 at 2.76 and 2 at 2.78 Å) [cuboctahedron]"}, "shortest_distances_of_other_pairs_Å": {"Rh–Rh": 3.91}, "lowest_mixture_of_other_formulas": [{"formula": "PdPt", "space_group": "R-3m", "share_of_atoms": 0.704, "formation_energy_eV_per_atom": -0.04, "structure_is_from": "the Materials Project"}, {"formula": "Pd5Pt3", "space_group": "R-3m", "share_of_atoms": 0.148, "formation_energy_eV_per_atom": -0.035, "structure_is_from": "Alexandria"}, {"formula": "Rh3Pt", "space_group": "I4/mmm", "share_of_atoms": 0.148, "formation_energy_eV_per_atom": -0.023, "structure_is_from": "the Materials Project"}], "energy_above_that_mixture_meV_per_atom": 23}, "run_times": {"relaxation_and_ground_state": ["The learned potential PET-MAD, first guess at the structure, which DFT may not use (9 atoms): 11 s on 4 vCPUs (AMD EPYC).", "r²SCAN single point, 9 runs (9 atoms): from 10 s (81 k-points, spin-polarised) to 34 s (648 k-points, spin-polarised) on 4 vCPUs (AMD EPYC), summing to 2.8 min.", "r²SCAN single point, 8 runs (spin-polarised): from 8 s (18 atoms, 160 k-points, light settings) to 30 s (36 atoms, 96 k-points, light settings) on 16 vCPUs (AMD EPYC), summing to 2.0 min.", "r²SCAN relaxation, 3 runs (spin-polarised): from 9 s (9 atoms, 320 k-points, 4 steps) to 25 s (18 atoms, 160 k-points, 5 steps) on 16 vCPUs, summing to 56 s.", "r²SCAN single point with band energies (9 atoms, 648 k-points, bands at 159 k-points, spin-polarised): 23 s on 16 vCPUs (AMD EPYC).", "r²SCAN single point with density of states (9 atoms, 192 k-points, 1,536-point k-mesh for the density of states, spin-polarised): 11 s on 16 vCPUs (AMD EPYC).", "r²SCAN+SOC single point with density of states (9 atoms, 192 k-points, 1,536-point k-mesh for the density of states): 35 s on 16 vCPUs (AMD EPYC).", "Together these used 78 vCPU-minutes."]}}